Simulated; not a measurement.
{"material": "amorphous SiO₂/largely crystalline HfO₂ with an oxide layer of 75% Sn and 25% Li", "family": "dipole layers between amorphous silica and largely crystalline hafnia", "design": {"dopant": "Sn", "codopant": "Li", "share": 25}, "added_cations_1e14_per_cm2": {"Li": 1.81, "Sn": 5.44}, "method": "Learned potentials made this structure. NEP89 quenched the two films, and PET-MAD relaxed them, and then, with every mass set to 25 u, melted the middle of the stack at 5000 K, held it at 3200 K for 4.5 ps, cooled it to 1400 K in 9 ps and then to 100 K, and relaxed it. r²SCAN at 500 eV (PAW, Γ point, dipole correction) then relaxed it for up to 12 steps, towards 0.12 eV/Å. Atoms tagged 0 stayed where the potentials put them, and those tagged 2 moved as one body. The undoped stacks' and crystalline oxides' values were calculated beforehand in the DFT code, with the same PAW files. A threshold shift is the vacuum step of a blank, which is the same stack with a layer of HfO₂, less this stack's.", "check_against_measurements": "This method missed its check: for six elements, differences between mean shifts were 0.32 V off, where 0.25 was allowed and predicting no change gives 0.44. That supports a large change's direction, and not its size. The other quantities are unchecked. No measured shift was compared for Li. No measured shift was compared for Sn.", "limits": "There is no silicon channel, gate metal or fixed charge, and the layer was put at the interface by hand. The potentials have no explicit long-range electrostatics. PET-MAD's energies favour large dipoles more than r²SCAN's do, so it probably exaggerates differences between layers. The slab's free faces can set its gap. The melt's height is fixed by an assumed volume for each oxide, which the added thickness mostly repeats.", "note": "This is one small glass. Its step scatters from glass to glass by 0.6 to 1.2 V, depending on the layer, so only the mean of many is a prediction. A state's shares are as the DFT code divides it among the atoms, and another division would give other shares.", "zero_of_the_shifts": "The blank only adds HfO₂ to HfO₂, which should shift nothing, yet its vacuum step lies 0.26 ± 0.05 V from that of the stack with no layer, for an unknown cause. So the zero of these shifts is unsure by about that much, and those from the blank were mostly more negative than the measured ones.", "threshold_shift_of_all_cells_V": {"mean": -0.307, "standard_error": 0.076, "cells": 122, "mean_from_the_stack_with_no_layer": -0.059}, "r2SCAN": {"vacuum_step_hafnia_less_silica_eV": -0.537, "slab_gap_eV": 2.994, "highest_filled_state_shares": {"O": 0.95, "Si": 0.0, "Hf": 0.05, "Li": 0.0, "Sn": 0.0}, "lowest_empty_state_shares": {"O": 0.58, "Si": 0.07, "Hf": 0.01, "Li": 0.01, "Sn": 0.32}, "threshold_shift_V": -1.407, "largest_force_left_eV_per_angstrom": 1.342, "dopants": {"Li": {"effective_coordination_number": 2.32, "oxygen_bond_angstrom": 1.974, "share_of_its_oxygens_on_Si": 1.0, "share_of_its_oxygens_on_Hf": 0.0}, "Sn": {"effective_coordination_number": 5.02, "oxygen_bond_angstrom": 2.023, "share_of_its_oxygens_on_Si": 0.69, "share_of_its_oxygens_on_Hf": 0.31}}, "Si_O_Si_bridges": 38, "oxygens_on_one_Si": 20, "O_O_bonds": 0}, "structure_from_the_learned_potentials": {"cell_angstrom": [10.5, 10.5, 29.0], "elements": "O O O O O Si Si O Si Si Si Si O O O O O O Si O O O Si O Si Si O Si Si O O O O O O Si O O O O Si O O O O Si Si Si O O O Si Si Si O O O O O O O Si O O O Si O O Si Si O O Hf Hf O Hf Hf O Hf O O O O O Hf O O O O Hf O O Hf Hf Hf Hf Hf O Hf O O Hf Hf O O O O O O O O Hf O O Hf O Hf O O O O O Hf O O Hf O O O O O Hf O O O O Hf O Hf O O O Hf O O O O O Li Li O O Sn O Sn Sn O Sn Sn O Sn O O O O", "tags": "111000101010110100111100010011000101110011101011010100111101110001110000212121122211121111122121111122212111222222222221211111122122211121121222111111111111111111111", "positions_angstrom": [[7.85, 1.827, 11.058], [10.284, 8.293, 8.719], [2.067, 5.528, 12.559], [3.056, 2.138, 5.352], [9.836, 2.84, 7.645], [6.588, 8.017, 8.601], [9.258, 6.879, 12.192], [6.633, 6.939, 7.397], [2.963, 8.222, 9.5], [5.746, 5.693, 6.909], [4.504, 2.257, 11.139], [9.728, 3.36, 6.09], [9.142, 10.027, 10.538], [7.722, 6.508, 15.161], [7.892, 8.933, 8.447], [0.605, 1.604, 9.749], [4.562, 0.267, 6.519], [6.863, 2.815, 7.585], [6.376, 6.075, 11.271], [0.444, 3.452, 12.176], [7.405, 9.71, 18.221], [6.407, 7.136, 9.988], [1.737, 2.535, 6.185], [1.404, 1.349, 7.262], [3.181, 6.99, 6.765], [0.291, 6.956, 9.54], [0.522, 5.616, 8.594], [4.098, 9.515, 7.386], [7.111, 10.177, 14.329], [3.394, 1.715, 14.262], [2.936, 9.624, 8.537], [5.341, 8.984, 8.275], [10.031, 4.957, 6.215], [2.375, 9.712, 14.868], [1.696, 6.51, 6.364], [2.094, 0.74, 14.359], [3.959, 0.742, 11.25], [4.917, 6.021, 12.025], [3.284, 7.019, 8.399], [5.412, 4.876, 8.271], [6.824, 7.577, 15.997], [1.537, 0.553, 12.766], [5.619, 2.621, 12.254], [1.871, 3.975, 6.954], [9.778, 5.571, 13.138], [6.883, 3.196, 5.99], [0.77, 4.714, 13.142], [7.114, 3.153, 11.791], [3.531, 8.483, 6.263], [3.949, 4.699, 14.142], [0.426, 2.668, 5.23], [3.602, 5.9, 13.147], [5.512, 3.273, 8.385], [0.095, 1.511, 8.217], [9.713, 6.504, 10.645], [7.596, 6.625, 12.242], [1.626, 7.626, 10.197], [3.955, 8.412, 10.768], [6.562, 4.777, 5.86], [6.571, 10.141, 10.78], [6.837, 4.518, 10.888], [9.273, 9.512, 8.996], [9.449, 0.382, 8.119], [4.343, 6.039, 6.185], [8.344, 2.953, 5.382], [7.97, 0.198, 11.447], [5.454, 2.45, 9.768], [3.41, 7.361, 13.801], [0.892, 5.282, 7.055], [4.426, 1.811, 6.143], [4.299, 2.592, 7.566], [5.72, 2.302, 5.295], [7.371, 1.843, 23.34], [1.974, 0.198, 18.478], [2.118, 0.7, 23.76], [0.26, 8.035, 19.674], [3.871, 1.85, 23.34], [5.73, 7.029, 19.929], [7.408, 8.136, 19.515], [2.115, 5.953, 23.768], [0.368, 3.103, 21.761], [9.118, 8.393, 23.709], [4.131, 4.21, 18.305], [9.893, 8.178, 12.731], [3.823, 8.108, 19.473], [5.623, 0.699, 23.763], [9.191, 1.722, 19.92], [2.593, 3.539, 16.54], [5.237, 7.672, 15.762], [5.684, 0.524, 18.337], [9.088, 7.071, 19.441], [0.366, 5.628, 21.953], [3.866, 7.103, 23.337], [3.293, 8.043, 15.751], [9.119, 9.761, 22.231], [3.752, 2.781, 19.684], [7.512, 3.063, 19.653], [1.915, 1.714, 19.875], [9.161, 0.286, 18.556], [1.887, 6.924, 19.319], [9.116, 5.951, 23.77], [0.368, 1.846, 23.341], [5.62, 9.764, 22.235], [2.13, 6.61, 16.393], [5.618, 5.955, 23.767], [7.615, 1.603, 17.979], [5.353, 9.57, 19.818], [0.262, 9.467, 18.191], [7.371, 0.378, 21.942], [5.618, 3.142, 23.715], [9.119, 3.138, 23.723], [2.118, 9.767, 22.231], [2.115, 8.394, 23.703], [0.367, 8.354, 21.75], [7.369, 7.1, 23.34], [0.367, 0.381, 21.945], [9.118, 4.51, 22.248], [7.378, 3.101, 21.762], [5.614, 8.396, 23.709], [0.287, 1.609, 17.869], [3.869, 8.355, 21.751], [5.302, 1.944, 16.632], [0.33, 3.076, 19.599], [2.14, 4.227, 20.035], [3.317, 9.181, 17.721], [5.728, 5.531, 18.543], [0.903, 1.382, 15.239], [7.373, 8.35, 21.753], [3.867, 5.628, 21.954], [2.153, 9.468, 20.085], [3.872, 0.381, 21.947], [5.618, 4.516, 22.245], [2.12, 3.141, 23.715], [0.546, 4.268, 17.893], [9.14, 4.227, 20.136], [8.049, 3.483, 13.018], [0.366, 7.102, 23.337], [0.828, 4.351, 14.676], [2.39, 5.362, 17.931], [9.117, 0.694, 23.761], [7.088, 4.104, 17.925], [7.37, 5.627, 21.954], [2.115, 4.514, 22.244], [3.87, 3.103, 21.758], [3.141, 3.09, 11.035], [7.432, 8.995, 15.402], [7.322, 1.057, 15.076], [3.741, 1.16, 18.384], [0.925, 8.988, 13.134], [6.796, 1.044, 9.32], [6.273, 3.959, 15.156], [4.092, 6.657, 18.073], [7.189, 2.629, 16.318], [5.61, 9.815, 13.66], [4.952, 9.663, 11.848], [8.126, 4.785, 14.454], [5.829, 4.341, 20.192], [0.593, 3.099, 16.193], [4.197, 3.174, 15.369], [8.994, 3.484, 15.782], [1.502, 2.023, 11.432], [9.095, 9.529, 20.154], [8.071, 10.316, 12.985], [5.736, 1.837, 19.777], [6.953, 7.144, 17.6]]}, "structure_after_r2SCAN": {"cell_angstrom": [10.5, 10.5, 29.0], "elements": "O O O O O Si Si O Si Si Si Si O O O O O O Si O O O Si O Si Si O Si Si O O O O O O Si O O O O Si O O O O Si Si Si O O O Si Si Si O O O O O O O Si O O O Si O O Si Si O O Hf Hf O Hf Hf O Hf O O O O O Hf O O O O Hf O O Hf Hf Hf Hf Hf O Hf O O Hf Hf O O O O O O O O Hf O O Hf O Hf O O O O O Hf O O Hf O O O O O Hf O O O O Hf O Hf O O O Hf O O O O O Li Li O O Sn O Sn Sn O Sn Sn O Sn O O O O", "tags": "111000101010110100111100010011000101110011101011010100111101110001110000212121122211121111122121111122212111222222222221211111122122211121121222111111111111111111111", "positions_angstrom": [[7.887, 1.758, 10.773], [10.337, 8.329, 8.522], [2.409, 6.004, 12.371], [3.056, 2.138, 5.352], [9.836, 2.84, 7.645], [6.588, 8.017, 8.601], [9.372, 7.077, 12.035], [6.633, 6.939, 7.397], [3.01, 8.243, 9.507], [5.746, 5.693, 6.909], [4.664, 2.203, 11.208], [9.728, 3.36, 6.09], [9.184, 9.967, 10.474], [8.215, 6.722, 14.91], [7.892, 8.933, 8.447], [0.624, 1.593, 9.745], [4.562, 0.267, 6.519], [6.863, 2.815, 7.585], [6.576, 5.996, 11.102], [0.756, 4.163, 11.299], [7.49, 10.323, 17.772], [6.581, 7.141, 9.962], [1.737, 2.535, 6.185], [1.404, 1.349, 7.262], [3.181, 6.99, 6.765], [0.329, 7.038, 9.407], [0.522, 5.616, 8.594], [4.098, 9.515, 7.386], [7.438, 10.535, 14.254], [3.588, 2.285, 13.809], [2.936, 9.624, 8.537], [5.341, 8.984, 8.275], [10.031, 4.957, 6.215], [3.072, 10.12, 14.302], [1.696, 6.51, 6.364], [2.497, 1.117, 14.121], [4.117, 0.709, 11.433], [5.134, 5.965, 11.819], [3.284, 7.019, 8.399], [5.412, 4.876, 8.271], [7.297, 7.842, 15.612], [1.449, 1.091, 12.787], [5.878, 2.689, 12.172], [1.871, 3.975, 6.954], [10.162, 5.892, 12.942], [6.883, 3.196, 5.99], [1.102, 5.053, 12.639], [7.341, 3.136, 11.552], [3.531, 8.483, 6.263], [4.156, 5.46, 14.239], [0.426, 2.668, 5.23], [3.941, 6.326, 12.897], [5.512, 3.273, 8.385], [0.095, 1.511, 8.217], [9.682, 6.73, 10.484], [7.782, 6.456, 12.186], [1.615, 7.696, 10.141], [4.053, 8.449, 10.688], [6.562, 4.777, 5.86], [6.597, 9.987, 10.993], [6.999, 4.485, 10.623], [9.296, 9.493, 8.928], [9.449, 0.382, 8.119], [4.343, 6.039, 6.185], [8.344, 2.953, 5.382], [8.02, 0.188, 11.362], [5.472, 2.373, 9.732], [4.101, 7.93, 13.274], [0.892, 5.282, 7.055], [4.426, 1.811, 6.143], [4.299, 2.592, 7.566], [5.72, 2.302, 5.295], [7.502, 2.591, 22.788], [2.088, 0.939, 17.799], [2.249, 1.448, 23.207], [0.462, 8.793, 19.134], [4.001, 2.598, 22.788], [5.836, 7.77, 19.349], [7.624, 8.759, 19.042], [2.246, 6.702, 23.215], [0.499, 3.851, 21.209], [9.249, 9.141, 23.157], [4.263, 4.933, 17.756], [9.69, 8.462, 12.617], [3.975, 8.832, 18.978], [5.754, 1.448, 23.211], [9.307, 2.424, 19.419], [2.674, 4.025, 16.217], [5.708, 7.797, 15.335], [5.788, 1.182, 17.914], [9.335, 7.765, 19.009], [0.497, 6.377, 21.401], [3.997, 7.852, 22.785], [3.804, 8.492, 15.525], [9.25, 10.509, 21.678], [3.826, 3.474, 19.134], [7.604, 3.767, 19.137], [1.989, 2.429, 19.222], [9.234, 0.96, 18.046], [2.057, 7.633, 18.73], [9.247, 6.7, 23.218], [0.498, 2.594, 22.788], [5.75, 10.512, 21.682], [2.398, 7.184, 15.763], [5.749, 6.704, 23.214], [7.657, 2.26, 17.616], [5.433, 10.322, 19.396], [0.384, 10.188, 17.63], [7.502, 1.126, 21.39], [5.748, 3.89, 23.162], [9.25, 3.886, 23.17], [2.248, 10.515, 21.679], [2.246, 9.143, 23.151], [0.498, 9.103, 21.198], [7.5, 7.848, 22.787], [0.498, 1.13, 21.392], [9.249, 5.258, 21.696], [7.508, 3.849, 21.209], [5.745, 9.144, 23.157], [0.264, 2.325, 17.364], [4.0, 9.104, 21.199], [5.485, 2.494, 16.105], [0.396, 3.814, 19.069], [2.251, 4.946, 19.475], [3.63, 9.875, 17.159], [5.877, 6.231, 17.962], [1.631, 1.555, 15.428], [7.504, 9.098, 21.201], [3.998, 6.376, 21.402], [2.306, 10.187, 19.476], [4.003, 1.13, 21.395], [5.749, 5.264, 21.693], [2.251, 3.889, 23.162], [0.66, 4.967, 17.323], [9.235, 4.952, 19.569], [8.457, 3.582, 12.59], [0.497, 7.85, 22.784], [1.286, 4.02, 13.895], [2.488, 6.012, 17.416], [9.248, 1.443, 23.208], [7.154, 4.714, 17.329], [7.501, 6.376, 21.401], [2.246, 5.262, 21.691], [4.001, 3.851, 21.206], [3.354, 3.118, 10.996], [7.925, 9.263, 15.123], [7.757, 1.328, 15.132], [3.875, 1.855, 17.857], [0.189, 9.938, 12.944], [6.586, 0.815, 9.349], [6.568, 4.333, 14.494], [4.245, 7.415, 17.462], [7.382, 3.164, 15.861], [5.914, 10.241, 13.739], [4.894, 9.531, 12.164], [8.354, 5.086, 13.908], [6.01, 5.124, 19.631], [0.753, 3.521, 15.791], [4.263, 3.676, 15.054], [9.261, 3.88, 15.298], [1.564, 2.365, 11.272], [9.256, 10.228, 19.619], [8.388, 10.739, 12.911], [5.787, 2.587, 19.294], [7.341, 7.621, 17.242]]}, "run_times": ["melt and quench of 2 cells with the learned potential PET-MAD, 64 runs (165 atoms): 2,043 to 7,352 s each on 4 vCPUs (AMD EPYC, Intel Xeon).", "r²SCAN relaxation, 126 runs (165 atoms): 115 to 735 s each on 16 vCPUs (AMD EPYC, Intel Xeon).", "HSE06 single point, 3 runs (165 atoms): 440 to 572 s each on 16 vCPUs (AMD EPYC)."]}